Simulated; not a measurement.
{"formula": "C16H18CdN12O2S2", "space_group": "P-1", "property": "refractive index and optical absorption", "method": {"name": "r²SCAN+rVV10 by independent particles, moved to HSE06's gap, without excitons, local fields, phonons or spin–orbit coupling", "program": "dft", "known_error": "In our tests on three crystals of molecules or rare-gas atoms the refractive index was 6 to 9% too high, partly because their relaxed cells are denser than the measured ones."}, "notes": ["Local fields, which are strong in a molecule or a molecular ion, would lower the index most along its bonds, and can halve the birefringence, though they hardly changed a carbonate's.", "The onsets rest on HSE06's gap, which is too narrow in such crystals, and leave out excitons, which lower a real edge and so take back much of that error, or reverse it. In our two tests, that gap lay 0.3 and 0.4 eV above the measured edge of absorption.", "Coordinates of k are in the reciprocal axes of the conventional cell.", "The remaining notes are on the crystal's structure and ground state.", "In a crystal of molecules, the gap in r²SCAN+rVV10 was typically 35 to 45% narrower than by G₀W₀ in our tests."], "caution": "Some of these results are doubtful; see the notes after them.", "values": {"refractive_index_at_long_wavelengths": 1.81, "electronic_permittivity": 3.28, "refractive_index_at_589_nm": 1.86, "refractive_index_at_589_nm_by_polarisation": {"at 24° from a": 1.7, "at 9° from b": 1.9, "at 38° from c": 1.97}, "birefringence_at_long_wavelengths": 0.24, "birefringence_at_589_nm": 0.268, "abbe_number": 21, "onset_of_direct_absorption_at_1_per_μm_eV": 3.99, "onset_above_band_gap_eV": 0.03, "onset_of_direct_absorption_at_10_per_μm_eV": 4.04, "direct_absorption_at_589_nm_per_μm": 0, "efficiency_of_an_ideal_solar_cell_0.5_μm_thick_by_direct_absorption_percent": 0.0}, "structure": {"cell": {"a": 7.255, "b": 7.486, "c": 11.144, "alpha": 106.61, "beta": 94.55, "gamma": 110.99}, "sites": [["Cd", "1a", 0, 0, 0], ["C", "2i", 0.1308, 0.9982, 0.2855], ["C", "2i", 0.1781, 0.644, 0.9042], ["C", "2i", 0.184, 0.8713, 0.5115], ["C", "2i", 0.2501, 0.8318, 0.6186], ["C", "2i", 0.2629, 0.3142, 0.4053], ["C", "2i", 0.2825, 0.0671, 0.5112], ["C", "2i", 0.4048, 0.9821, 0.7151], ["C", "2i", 0.4964, 0.1757, 0.7029], ["O", "2i", 0.3123, 0.2243, 0.9811], ["N", "2i", 0.112, 0.1073, 0.2158], ["N", "2i", 0.1173, 0.7448, 0.9783], ["N", "2i", 0.1948, 0.3078, 0.2914], ["N", "2i", 0.226, 0.1226, 0.4063], ["N", "2i", 0.3468, 0.6719, 0.2086], ["N", "2i", 0.432, 0.2164, 0.6011], ["H", "2i", 0.0629, 0.7561, 0.434], ["H", "2i", 0.0809, 0.835, 0.2524], ["H", "2i", 0.1784, 0.683, 0.6271], ["H", "2i", 0.3026, 0.3138, 0.9344], ["H", "2i", 0.278, 0.5397, 0.2261], ["H", "2i", 0.2872, 0.6947, 0.1323], ["H", "2i", 0.3356, 0.4487, 0.4884], ["H", "2i", 0.4196, 0.3105, 0.0563], ["H", "2i", 0.4559, 0.9544, 0.7994], ["S", "2i", 0.2676, 0.5048, 0.8054]], "relaxed_in": "r²SCAN+rVV10", "starting_structure": "a measured one from the Crystallography Open Database"}, "ground_state": {"method": "r²SCAN+rVV10", "program": "dft", "energy_above_hull_meV_per_atom": 199, "magnetic_order": "none"}, "notes_on_the_results": {"notes": ["Every transition is moved up by 0.81 eV, which makes the least direct gap 3.99 eV, as in HSE06. The band gap in HSE06 is 3.97 eV, and without phonons nothing is absorbed between the two.", "The transition across r²SCAN+rVV10's least direct gap, at the zone-boundary point k = (0.5, −0.5, 0.5), is weak: its Kane energy 2|p|²/m is 0.39 eV, as a mean over polarisations. The first transition at that point whose mean Kane energy is 1 eV or more lies 0.91 eV higher. But absorption is strong just above that gap, so the transition across the least direct gap doesn't describe the edge.", "Some polarisation reaches 1 per μm at 3.99 eV, but from 4.35 to 4.71 eV none does, and only at 4.78 eV do they all. The first polarisation lies at 29° from c and the last at 34° from c, 36° apart. In between, the strongest absorption falls back to 0.00 per μm, at 4.47 eV.", "Up to 11 eV, the mean ε₂, smoothed by 0.1 eV, has 5 peaks, of which the lowest in energy and the most prominent are 2.3 at 4.1 eV, 2.8 at 4.9 eV, 3.7 at 5.9 eV and 5.6 at 6.8 eV.", "A weaker band lies below the main absorption, and the onset at 1 per μm may be either's.", "The remaining notes are on the crystal's structure and ground state.", "Its volume ends 6% smaller than in the measured structure from which it began. The calculation leaves out thermal and zero-point expansion."]}, "run_times": {"this_property": ["HSE06 single point with band energies (51 atoms, 18 k-points, bands at 7 k-points): 43 s on 32 vCPUs (Intel Xeon).", "r²SCAN+rVV10 single point with independent-particle optics (51 atoms, 40 k-points, 220 bands, k·p interpolation between the k-points): 41 s on 16 vCPUs (AMD EPYC).", "r²SCAN+rVV10 single point with independent-particle optics (51 atoms, 40 k-points, 1 k-point for the optics, 73 empty bands): 30 s on 16 vCPUs (AMD EPYC).", "Together these used 42 vCPU-minutes."]}}